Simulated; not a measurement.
{"formula": "KAlTe2", "space_group": "C2/c", "property": "relaxed structure and formation energy", "method": {"name": "r²SCAN+rVV10", "program": "dft"}, "notes": ["A learned potential took the relaxation's first steps, and DFT finished it. No distortion of lower symmetry was looked for, except any that an order of spins or orbitals brings, so the crystal may be unstable against one.", "The values with spin–orbit coupling rest on a further run, with no atom moved. All the others leave it out.", "The hull is built from a list of measured and predicted phases of these elements, in the same method. Most of those were relaxed by a learned potential and then loosely by DFT, which in a few left the potential's cell as it was.", "A label such as K1 counts that element's sites, in the structure's order.", "The formation energy is relative to bcc K, fcc Al and trigonal Te.", "A real form can lie above another if it is made at high pressure or temperature. DFT can also misrank two forms, as r²SCAN puts rutile above anatase, and hcp Co above bcc.", "The gap in r²SCAN+rVV10 is typically 20 to 30% too narrow, by our tests."], "values": {"formation_energy_eV_per_atom": -0.943, "energy_above_hull_meV_per_atom": 10, "cohesive_energy_eV_per_atom": 3.36, "band_gap_eV": 2.48, "gap_is_direct": true, "least_direct_gap_eV": 2.48, "density_g_per_cm3": 3.8, "volume_Å3_per_atom": 35.13, "magnetic_order": "none", "formation_energy_with_spin_orbit_eV_per_atom": -0.935, "band_gap_with_spin_orbit_eV": 2.43, "least_direct_gap_with_spin_orbit_eV": 2.43, "dimensions_of_bonding": 3, "is_polar": false, "nearest_neighbours_Å": {"Al–Te": 2.61, "K–Te": 3.48}, "neighbours": {"K1": "8 Te (6 at 3.48 to 3.62 and 2 at 4.24 to 4.26 Å) and 2 K at 4.17 and 4.19 Å", "K2": "8 Te (6 at 3.54 to 3.65 and 2 at 4.27 to 4.28 Å), 2 Al at 4.16 Å and 2 K at 4.17 and 4.19 Å", "Al1 and Al2": "4 Te at 2.61 to 2.63 Å [AlTe₄ tetrahedron, angles 105 to 112°]", "Te1, Te2 and Te5": "2 Al at 2.61 Å (104° apart) and 4 K at 3.61 to 3.65 Å", "Te3 and Te4": "2 Al at 2.62 to 2.63 Å (104 to 107° apart) and 4 K (2 at 3.48 to 3.58 and 2 at 4.24 to 4.28 Å)"}, "lowest_mixture_of_other_formulas": [{"formula": "K3AlTe3", "space_group": "Cmce", "share_of_atoms": 0.583, "formation_energy_eV_per_atom": -1.114, "structure_is_by_analogy": true}, {"formula": "Al2Te3", "space_group": "P2_1/c", "share_of_atoms": 0.417, "formation_energy_eV_per_atom": -0.526, "structure_is_from": "the Materials Project"}], "energy_above_that_mixture_meV_per_atom": -74}, "structure": {"cell": {"a": 11.81, "b": 11.813, "c": 16.384, "beta": 100.34}, "sites": [["K", "8f", 0.0343, 0.1864, 0.3884], ["K", "8f", 0.2174, 0.4373, 0.1177], ["Al", "8f", 0.101, 0.1892, 0.6597], ["Al", "8f", 0.1461, 0.4364, 0.8397], ["Te", "4e", 0, 0.4277, 0.25], ["Te", "4e", 0, 0.9463, 0.25], ["Te", "8f", 0.0479, 0.3129, 0.9399], ["Te", "8f", 0.2032, 0.0622, 0.5627], ["Te", "8f", 0.2407, 0.1873, 0.2503]], "relaxed_in": "r²SCAN+rVV10", "before_relaxation": {"source": "a calculated one from the Materials Project", "space_group": "C2/c", "cell": {"a": 11.896, "b": 11.905, "c": 16.586, "beta": 100.32}, "sites": [["K", "8f", 0.0342, 0.1865, 0.3899], ["K", "8f", 0.2166, 0.4372, 0.1166], ["Al", "8f", 0.1012, 0.1891, 0.6612], ["Al", "8f", 0.1455, 0.4361, 0.8382], ["Te", "4e", 0, 0.4286, 0.25], ["Te", "4e", 0, 0.9459, 0.25], ["Te", "8f", 0.0474, 0.3126, 0.9371], ["Te", "8f", 0.2042, 0.0623, 0.566], ["Te", "8f", 0.2417, 0.1872, 0.2504]]}}, "notes_on_the_results": {"notes": ["Through its 4 Te, each Al shares corners with 4 Al (Al–Te–Al 104 to 107°). That count leaves out K.", "The crystal lies 10 meV per atom above another structure of this formula, one from the Materials Project in space group I4/mcm. That structure has a formation energy of −0.953 eV per atom and 31.9 Å³ per atom, and is listed with 8 atoms in its primitive cell. On its own mesh of k-points, that structure's gap is 2.1 eV in r²SCAN+rVV10. The Materials Project or the COD lists a sample in that space group.", "The relaxed crystal is itself among the listed phases, one from the Materials Project, and the Materials Project or the COD lists a sample in its space group.", "No moments survive from a start with parallel spins.", "The band gap is direct, at Γ."], "on_the_method": {"known_error": "On compounds with a large volume per atom in our tests, it missed measured formation enthalpies by 0.06 eV per atom and volumes by 1.7% on average. Its competing phases and elements may have used any of our builds. Put on one zero, their energies agreed within 0.13 meV per atom in nine of ten, but about one magnetic run in fifty ended in another state."}}, "run_times": {"relaxation_and_ground_state": ["The learned potential PET-MAD, first guess at the structure, which DFT may not use (32 atoms): 13 s on 4 vCPUs (Intel Xeon).", "r²SCAN+rVV10 single point, 2 runs (32 atoms): 10 s (9 k-points) and 17 s (8 k-points, spin-polarised) on 16 vCPUs (AMD EPYC).", "r²SCAN+rVV10 relaxation, 2 runs (32 atoms): 20 s (48 k-points, 2 steps) and 24 s (8 k-points, 6 steps) on 16 vCPUs (AMD EPYC).", "r²SCAN+rVV10 single point with band energies, 2 runs (32 atoms, 12 k-points): 21 s (bands at 12 k-points) and 38 s (bands at 32 k-points) on 16 vCPUs.", "r²SCAN+rVV10+SOC single point with band energies (32 atoms, 9 k-points, bands at 10 k-points): 40 s on 16 vCPUs (AMD EPYC).", "Together these used 46 vCPU-minutes."]}}